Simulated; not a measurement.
{"formula": "AlP", "space_group": "F-43m", "property": "relaxed structure and ground state", "method": {"name": "rev-vdW-DF2", "program": "VASP 6.6.1", "in_general": "The crystal is relaxed with density functional theory in VASP, a plane-wave PAW code, using rev-vdW-DF2, a nonlocal van der Waals functional, with spin. DFT starts from a learned potential's guess (PET-MAD or PET-OMat) where that lies near the starting structure, and from the starting structure too where the guess goes far. A few collinear magnetic orders are tried wherever a moment survives, and the relaxation keeps the starting symmetry unless such an order lowers it. All this is at 0 K, for perfectly ordered crystals, without zero-point energy, spin–orbit coupling or a Hubbard U. VASP gives the energies, forces and stresses, and our own optimiser moves the atoms and the cell, with the stress corrected for the finite cutoff."}, "values": {"volume_Å3_per_atom": 20.71, "density_g_per_cm3": 2.32, "formation_energy_eV_per_atom": -0.668, "band_gap_eV": 1.6, "least_direct_gap_eV": 3.14, "magnetic_order": "none"}, "structure": {"cell": {"a": 5.492}, "sites": [["Al", "4a", 0, 0, 0], ["P", "4c", 0.25, 0.25, 0.25]], "relaxed_in": "rev-vdW-DF2", "starting_structure": "a measured one from the Crystallography Open Database", "before_relaxation": {"space_group": "F-43m", "cell": {"a": 5.451}, "sites": [["Al", "4a", 0, 0, 0], ["P", "4c", 0.25, 0.25, 0.25]]}}, "measured": ["Measured at an unlisted temperature: a = 5.451 Å (Wyckoff, Crystal Structures, volume 1, 1963; COD 9008831). That cell is probably in the old kX units, and so may be 0.2% too short. The relaxed volume is 2.3% larger."], "notes_on_the_results": {"notes": ["Relaxed AlP: space group F-43m, 2 atoms in the primitive cell, 20.71 Å³ per atom, 2.32 g/cm³", "Neighbours: Al has 4 P at 2.38 Å [AlP₄ tetrahedron]. P has 4 Al at 2.38 Å. The shortest Al–Al distance is 3.88 Å.", "Formation energy: −0.668 eV per atom, from fcc Al (space group Fm-3m) and black P (space group Cmce; measured enthalpies start from red P or else from white P, which lies higher).", "Magnetism: no moments survive from a start with parallel spins.", "Band gap (rev-vdW-DF2): 1.60 eV, indirect, from Γ to X. The least direct gap is 3.14 eV, at Γ."]}, "run_times": {"this_calculation": ["The learned potential PET-MAD, first guess at the structure, which DFT may not use (2 atoms): 13 s on 4 vCPUs (AMD EPYC).", "VASP, rev-vdW-DF2 single point, 2 runs (2 atoms): 7 s (5×5×5 k-mesh, spin-polarised, light settings) and 8 s (8×8×8 k-mesh) on 16 vCPUs.", "The learned potential PET-OMat, finite-difference Hessian to precondition DFT's relaxation (2 atoms): 9 s on 4 vCPUs (AMD EPYC).", "VASP, rev-vdW-DF2 relaxation (2 atoms, 5×5×5 k-mesh, 3 steps): 15 s on 16 vCPUs (AMD EPYC).", "VASP, rev-vdW-DF2 single point with band energies (2 atoms, 6×6×6 k-mesh, bands at 110 k-points): 17 s on 16 vCPUs (Intel Xeon).", "Together these used 14 vCPU-minutes."]}}